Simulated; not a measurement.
{"material": "amorphous SiO₂/largely crystalline HfO₂ with an oxide layer of 50% Ba and 50% Te", "family": "dipole layers between amorphous silica and largely crystalline hafnia", "design": {"dopant": "Te", "codopant": "Ba", "share": 50}, "added_cations_1e14_per_cm2": {"Ba": 3.63, "Te": 3.63}, "method": "Learned potentials made this structure. NEP89 quenched the two films, and PET-MAD relaxed them, and then, with every mass set to 25 u, melted the middle of the stack at 5000 K, held it at 3200 K for 4.5 ps, cooled it to 1400 K in 9 ps and then to 100 K, and relaxed it. r²SCAN at 500 eV (PAW, Γ point, dipole correction) then relaxed it for up to 12 steps, towards 0.12 eV/Å. Atoms tagged 0 stayed where the potentials put them, and those tagged 2 moved as one body. The undoped stacks' and crystalline oxides' values were calculated beforehand in the DFT code, with the same PAW files. A threshold shift is the vacuum step of a blank, which is the same stack with a layer of HfO₂, less this stack's.", "check_against_measurements": "This method missed its check: for six elements, differences between mean shifts were 0.32 V off, where 0.25 was allowed and predicting no change gives 0.44. That supports a large change's direction, and not its size. The other quantities are unchecked. No measured shift was compared for Ba. No measured shift was compared for Te.", "limits": "There is no silicon channel, gate metal or fixed charge, and the layer was put at the interface by hand. The potentials have no explicit long-range electrostatics. PET-MAD's energies favour large dipoles more than r²SCAN's do, so it probably exaggerates differences between layers. The slab's free faces can set its gap. The melt's height is fixed by an assumed volume for each oxide, which the added thickness mostly repeats.", "note": "This is one small glass. Its step scatters from glass to glass by 0.6 to 1.2 V, depending on the layer, so only the mean of many is a prediction. A state's shares are as the DFT code divides it among the atoms, and another division would give other shares.", "zero_of_the_shifts": "The blank only adds HfO₂ to HfO₂, which should shift nothing, yet its vacuum step lies 0.26 ± 0.05 V from that of the stack with no layer, for an unknown cause. So the zero of these shifts is unsure by about that much, and those from the blank were mostly more negative than the measured ones.", "threshold_shift_of_all_cells_V": {"mean": -1.042, "standard_error": 0.08, "cells": 127, "mean_from_the_stack_with_no_layer": -0.766}, "r2SCAN": {"vacuum_step_hafnia_less_silica_eV": -0.87, "slab_gap_eV": 3.417, "highest_filled_state_shares": {"O": 0.77, "Si": 0.02, "Hf": 0.01, "Te": 0.18, "Ba": 0.01}, "lowest_empty_state_shares": {"O": 0.46, "Si": 0.04, "Hf": 0.0, "Te": 0.48, "Ba": 0.01}, "threshold_shift_V": -0.832, "largest_force_left_eV_per_angstrom": 0.119, "dopants": {"Ba": {"effective_coordination_number": 5.27, "oxygen_bond_angstrom": 2.694, "share_of_its_oxygens_on_Si": 0.33, "share_of_its_oxygens_on_Hf": 0.44}, "Te": {"effective_coordination_number": 2.89, "oxygen_bond_angstrom": 1.894, "share_of_its_oxygens_on_Si": 0.25, "share_of_its_oxygens_on_Hf": 0.42}}, "Si_O_Si_bridges": 44, "oxygens_on_one_Si": 8, "O_O_bonds": 0}, "structure_from_the_learned_potentials": {"cell_angstrom": [10.5, 10.5, 30.0], "elements": "O O O O O Si Si Si Si O Si Si O O O O O O O O Si Si O O Si Si O O O O Si O O Si Si O O Si O O Si Si Si Si O Si O O O O O O Si Si O O O Si O O O O O Si O O O O O Si O O Hf O Hf Hf Hf Hf O O O O O O O O O O O Hf O O O O O O O O O O O O O O Hf Hf Hf O O O O O Hf Hf Hf O O O O O Hf Hf Hf Hf Hf Hf O Hf O Hf Hf O O O O O Hf Hf O O Hf O O O O Te O Te O Te O Ba O O Ba O O Ba O O O Te Ba O", "tags": "01101001111001001110010101100011110000111111101110000111000000000011100122111121112121122122212112121221121221212121121212212222112211112122211211111111111111111111", "positions_angstrom": [[1.5, 6.109, 8.676], [10.22, 9.088, 12.35], [1.683, 7.2, 12.193], [9.453, 1.032, 5.349], [4.994, 2.201, 14.862], [4.208, 8.184, 6.354], [9.647, 2.476, 6.144], [5.962, 3.07, 15.732], [0.814, 8.349, 11.399], [6.645, 0.905, 10.546], [8.049, 4.399, 9.574], [3.072, 6.487, 8.543], [7.533, 4.379, 8.046], [8.753, 4.577, 13.877], [8.498, 3.562, 5.731], [2.8, 2.696, 7.668], [2.169, 1.42, 9.941], [7.498, 2.312, 16.002], [6.878, 7.253, 10.687], [9.347, 2.106, 7.707], [7.524, 4.675, 6.459], [8.171, 1.398, 10.794], [7.769, 8.031, 7.788], [4.105, 0.38, 11.341], [6.704, 9.218, 7.818], [10.45, 6.562, 8.998], [9.244, 10.309, 14.531], [3.265, 4.152, 5.584], [8.193, 6.123, 6.075], [9.105, 8.671, 5.548], [2.425, 0.417, 11.213], [6.44, 3.812, 12.624], [9.162, 0.537, 9.842], [8.954, 9.892, 13.03], [9.963, 10.041, 5.861], [0.976, 9.902, 5.341], [5.645, 8.907, 6.633], [2.952, 1.328, 8.533], [4.932, 2.787, 10.59], [1.847, 0.888, 12.593], [7.205, 4.832, 13.652], [5.35, 7.833, 10.282], [6.728, 7.687, 12.262], [5.552, 4.113, 11.297], [9.388, 5.38, 9.496], [2.338, 2.895, 6.112], [6.846, 6.415, 13.269], [4.024, 6.943, 9.866], [6.468, 4.533, 15.113], [3.351, 7.867, 7.707], [0.69, 3.065, 5.98], [9.98, 10.101, 7.483], [4.397, 5.188, 6.222], [5.072, 1.19, 10.298], [5.772, 8.962, 9.182], [0.497, 3.293, 17.133], [5.934, 4.643, 6.019], [2.359, 10.478, 5.956], [3.961, 5.355, 7.791], [3.424, 9.337, 5.534], [2.252, 0.192, 7.588], [2.692, 1.472, 5.362], [4.458, 0.77, 8.797], [8.807, 7.499, 6.681], [10.143, 7.243, 7.544], [4.354, 6.725, 5.607], [10.498, 7.654, 10.182], [8.419, 2.97, 10.369], [6.645, 4.792, 10.303], [9.003, 0.622, 8.264], [7.481, 0.161, 7.835], [1.881, 9.424, 10.815], [4.01, 4.974, 24.23], [5.16, 3.223, 24.655], [8.338, 8.51, 20.548], [5.562, 3.379, 19.195], [0.352, 6.779, 19.291], [0.423, 10.235, 19.25], [10.41, 3.232, 24.659], [5.169, 8.239, 11.93], [4.442, 5.182, 18.947], [1.63, 3.284, 20.959], [2.718, 3.23, 24.606], [9.434, 10.267, 20.781], [5.48, 4.974, 22.841], [9.724, 8.516, 19.057], [6.905, 6.709, 21.062], [5.479, 8.476, 22.838], [10.406, 10.231, 24.654], [5.618, 10.131, 19.221], [7.964, 10.23, 24.604], [8.007, 8.479, 22.647], [5.481, 1.477, 22.836], [4.663, 1.474, 19.087], [2.715, 10.227, 24.601], [9.428, 3.226, 20.76], [1.753, 8.394, 18.996], [2.759, 1.482, 22.646], [1.781, 1.499, 19.031], [2.757, 8.481, 22.642], [9.392, 6.716, 20.761], [5.157, 10.226, 24.651], [5.155, 6.724, 24.653], [6.979, 5.109, 18.994], [5.688, 6.764, 19.497], [1.345, 10.232, 23.128], [3.119, 1.477, 20.508], [8.008, 4.978, 22.649], [10.406, 6.728, 24.655], [6.964, 8.41, 19.075], [7.963, 6.732, 24.604], [0.371, 10.041, 17.155], [6.599, 3.226, 23.129], [8.349, 1.485, 20.528], [1.348, 3.232, 23.13], [1.647, 10.202, 20.954], [7.193, 1.393, 18.75], [8.01, 1.482, 22.648], [6.864, 10.297, 20.892], [7.967, 3.23, 24.606], [3.003, 5.04, 20.532], [4.008, 8.475, 24.227], [9.258, 8.479, 24.232], [8.315, 4.964, 20.526], [6.594, 6.726, 23.13], [9.261, 4.978, 24.233], [2.714, 6.731, 24.597], [4.013, 1.476, 24.23], [1.606, 6.729, 20.988], [0.419, 3.21, 19.283], [6.596, 10.227, 23.129], [0.229, 8.481, 22.842], [4.118, 3.318, 20.659], [6.879, 3.173, 20.849], [1.747, 5.094, 18.953], [4.178, 6.769, 20.877], [9.262, 1.481, 24.233], [3.024, 8.47, 20.528], [0.231, 1.485, 22.842], [2.759, 4.976, 22.644], [1.344, 6.73, 23.126], [0.343, 6.97, 17.089], [6.112, 10.339, 17.014], [0.229, 4.98, 22.84], [9.764, 1.482, 18.977], [0.296, 8.625, 15.942], [2.311, 4.591, 15.427], [2.318, 3.045, 16.515], [7.648, 8.914, 12.786], [2.76, 5.655, 12.821], [5.463, 3.411, 17.206], [9.001, 4.956, 16.483], [4.473, 8.366, 18.858], [1.901, 1.746, 15.269], [3.037, 6.612, 16.942], [8.667, 0.887, 12.258], [9.715, 4.969, 18.964], [3.706, 0.154, 14.321], [4.295, 5.061, 11.714], [1.605, 4.381, 12.309], [4.162, 10.156, 20.683], [7.778, 0.69, 16.997], [0.112, 2.521, 13.539], [2.111, 8.587, 15.463]]}, "structure_after_r2SCAN": {"cell_angstrom": [10.5, 10.5, 30.0], "elements": "O O O O O Si Si Si Si O Si Si O O O O O O O O Si Si O O Si Si O O O O Si O O Si Si O O Si O O Si Si Si Si O Si O O O O O O Si Si O O O Si O O O O O Si O O O O O Si O O Hf O Hf Hf Hf Hf O O O O O O O O O O O Hf O O O O O O O O O O O O O O Hf Hf Hf O O O O O Hf Hf Hf O O O O O Hf Hf Hf Hf Hf Hf O Hf O Hf Hf O O O O O Hf Hf O O Hf O O O O Te O Te O Te O Ba O O Ba O O Ba O O O Te Ba O", "tags": "01101001111001001110010101100011110000111111101110000111000000000011100122111121112121122122212112121221121221212121121212212222112211112122211211111111111111111111", "positions_angstrom": [[1.5, 6.109, 8.676], [10.194, 9.164, 12.318], [1.625, 7.248, 12.255], [9.453, 1.032, 5.349], [4.726, 2.675, 15.087], [4.208, 8.184, 6.354], [9.647, 2.476, 6.144], [5.89, 3.441, 15.819], [0.811, 8.395, 11.422], [6.631, 0.92, 10.516], [8.044, 4.441, 9.575], [3.072, 6.487, 8.543], [7.533, 4.379, 8.046], [8.757, 4.757, 13.914], [8.498, 3.562, 5.731], [2.8, 2.696, 7.668], [2.157, 1.44, 9.929], [7.365, 2.558, 15.942], [6.896, 7.324, 10.653], [9.347, 2.106, 7.707], [7.524, 4.675, 6.459], [8.145, 1.436, 10.764], [7.769, 8.031, 7.788], [4.086, 0.47, 11.369], [6.704, 9.218, 7.818], [10.461, 6.589, 9.008], [9.258, 10.463, 14.48], [3.265, 4.152, 5.584], [8.193, 6.123, 6.075], [9.105, 8.671, 5.548], [2.409, 0.474, 11.232], [6.493, 3.894, 12.651], [9.153, 0.56, 9.84], [8.954, 9.993, 12.999], [9.963, 10.041, 5.861], [0.976, 9.902, 5.341], [5.645, 8.907, 6.633], [2.952, 1.328, 8.533], [4.969, 2.84, 10.609], [1.796, 1.006, 12.577], [7.211, 4.988, 13.65], [5.347, 7.858, 10.26], [6.734, 7.8, 12.216], [5.571, 4.176, 11.33], [9.39, 5.412, 9.499], [2.338, 2.895, 6.112], [6.85, 6.543, 13.223], [4.037, 6.94, 9.857], [6.434, 4.823, 15.094], [3.351, 7.867, 7.707], [0.69, 3.065, 5.98], [9.98, 10.101, 7.483], [4.397, 5.188, 6.222], [5.06, 1.24, 10.302], [5.75, 8.982, 9.156], [0.575, 3.855, 17.153], [5.934, 4.643, 6.019], [2.359, 10.478, 5.956], [3.961, 5.355, 7.791], [3.424, 9.337, 5.534], [2.252, 0.192, 7.588], [2.692, 1.472, 5.362], [4.458, 0.77, 8.797], [8.807, 7.499, 6.681], [10.143, 7.243, 7.544], [4.354, 6.725, 5.607], [10.532, 7.694, 10.175], [8.409, 3.005, 10.353], [6.655, 4.85, 10.314], [9.003, 0.622, 8.264], [7.481, 0.161, 7.835], [1.896, 9.469, 10.863], [4.074, 5.505, 24.281], [5.224, 3.754, 24.706], [8.379, 9.032, 20.599], [5.588, 3.929, 19.29], [0.383, 7.29, 19.346], [0.461, 10.756, 19.277], [10.474, 3.764, 24.71], [5.168, 8.307, 11.878], [4.472, 5.71, 19.007], [1.68, 3.802, 20.996], [2.782, 3.762, 24.657], [9.491, 10.792, 20.816], [5.545, 5.505, 22.892], [9.748, 9.031, 19.1], [6.961, 7.244, 21.113], [5.544, 9.007, 22.89], [10.471, 10.763, 24.705], [5.636, 10.647, 19.316], [8.029, 10.761, 24.656], [8.071, 9.011, 22.698], [5.545, 2.009, 22.887], [4.719, 2.009, 19.182], [2.78, 10.759, 24.653], [9.488, 3.743, 20.802], [1.78, 8.918, 19.036], [2.824, 2.014, 22.698], [1.838, 2.017, 19.058], [2.822, 9.012, 22.693], [9.439, 7.232, 20.811], [5.221, 10.758, 24.703], [5.219, 7.256, 24.705], [7.014, 5.644, 19.054], [5.718, 7.294, 19.573], [1.41, 10.764, 23.18], [3.154, 2.008, 20.563], [8.073, 5.51, 22.7], [10.47, 7.26, 24.706], [6.995, 8.941, 19.133], [8.028, 7.264, 24.656], [0.361, 10.514, 17.17], [6.663, 3.758, 23.18], [8.41, 1.998, 20.567], [1.413, 3.764, 23.182], [1.692, 10.734, 20.986], [7.251, 1.751, 18.763], [8.074, 2.013, 22.699], [6.917, 10.82, 20.96], [8.031, 3.761, 24.657], [3.041, 5.57, 20.589], [4.072, 9.007, 24.278], [9.322, 9.01, 24.284], [8.368, 5.481, 20.572], [6.659, 7.257, 23.181], [9.326, 5.51, 24.284], [2.778, 7.262, 24.649], [4.077, 2.007, 24.281], [1.656, 7.265, 21.034], [0.476, 3.732, 19.317], [6.661, 10.759, 23.18], [0.294, 9.012, 22.894], [4.164, 3.856, 20.747], [6.945, 3.682, 20.873], [1.786, 5.62, 19.014], [4.228, 7.294, 20.95], [9.326, 2.013, 24.285], [3.052, 8.994, 20.578], [0.296, 2.016, 22.894], [2.823, 5.507, 22.696], [1.408, 7.261, 23.177], [0.388, 7.409, 17.173], [6.017, 10.737, 17.076], [0.294, 5.512, 22.892], [9.807, 2.015, 19.0], [0.239, 9.047, 16.027], [2.398, 5.112, 15.377], [2.327, 3.529, 16.416], [7.638, 9.026, 12.757], [2.819, 5.781, 12.907], [5.583, 3.893, 17.31], [9.003, 5.379, 16.518], [4.489, 8.883, 18.933], [1.753, 2.296, 15.176], [3.048, 7.12, 17.013], [8.633, 0.972, 12.234], [9.744, 5.476, 19.0], [3.538, 0.567, 14.418], [4.33, 5.118, 11.77], [1.694, 4.482, 12.421], [4.198, 10.679, 20.761], [7.696, 1.024, 17.02], [-0.015, 2.736, 13.37], [2.035, 9.047, 15.506]]}, "run_times": ["melt and quench of 2 cells with the learned potential PET-MAD, 64 runs (164 atoms): 2,436 to 5,922 s each on 4 vCPUs (AMD EPYC, Intel Xeon).", "r²SCAN relaxation, 127 runs (164 atoms): 134 to 1,048 s each on 16 vCPUs (AMD EPYC, Intel Xeon).", "HSE06 single point, 4 runs (164 atoms): 400 to 877 s each on 16 vCPUs (AMD EPYC, Intel Xeon)."]}